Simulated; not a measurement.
{"formula": "Tl2CdSiSe4", "space_group": "I-42m", "property": "effective masses", "method": {"name": "r²SCAN+rVV10 without spin–orbit coupling or phonons, as the bare bands' conductivity masses, averaged over each edge's carriers at 300 K", "program": "The DFT code and BoltzTraP2 26.3.1", "known_error": "Without spin–orbit coupling, masses in compounds of Tl, Pb, Bi, Po or At can be far off, and in our tests on two lead chalcogenides were about four times the measured ones or more."}, "notes": ["A carrier's mass is the harmonic mean over directions.", "The distance to the next band is the least at one k-point, among the states within 0.1 eV of the edge.", "Spin–orbit coupling on its heavy atoms can change the masses markedly.", "Coordinates of k are in the reciprocal axes of the conventional cell.", "The remaining notes are on the crystal's structure and ground state.", "Without spin–orbit coupling, a narrow gap in r²SCAN+rVV10 of a compound of Sb, Te, Hg or Tl can be too wide as well as too narrow.", "With spin–orbit coupling a gap in r²SCAN+rVV10 is usually too narrow, so it needn't be nearer the real one than the gap without."], "structure": {"cell": {"a": 7.991, "c": 6.676}, "sites": [["Tl", "4c", 0, 0.5, 0], ["Cd", "2a", 0, 0, 0], ["Si", "2b", 0, 0, 0.5], ["Se", "8i", 0.1622, 0.1622, 0.2918]], "relaxed_in": "r²SCAN+rVV10", "starting_structure": "a calculated one, made by putting other elements into a structure from the Materials Project or the Crystallography Open Database and relaxing it with the learned potential PET-OMat"}, "values": {"electron_mass_mₑ": 0.42, "electron_masses_by_direction_mₑ": {"in the ab plane": 0.58, "along c": 0.28}, "electron_density_of_states_mass_mₑ": 0.44, "effective_density_of_conduction_states_at_300_K_per_cm3": 7.3e+18, "conduction_bottom_at": "zone-boundary point k = (1, 0, 0)", "distance_to_the_next_conduction_band_eV": 1.61, "hole_mass_mₑ": 0.68, "hole_masses_by_direction_mₑ": {"in the ab plane": 0.48, "along c": 4.3}, "hole_density_of_states_mass_mₑ": 1.3, "effective_density_of_valence_states_at_300_K_per_cm3": 3.9e+19, "valence_top_at": "zone-boundary point k = (1, 0, 0)", "distance_to_the_next_valence_band_eV": 0.58}, "ground_state": {"method": "r²SCAN+rVV10", "program": "dft", "energy_above_hull_meV_per_atom": 0, "magnetic_order": "none"}, "run_times": {"this_property": ["r²SCAN+rVV10 single point with band energies, 2 runs (8 atoms, 45 k-points): 14 s (bands at 1 k-point) and 23 s (bands at 36 k-points) on 4 vCPUs (Intel Xeon).", "r²SCAN+rVV10 single point with band energies, 5 runs (8 atoms, 45 k-points): from 9 s (bands at 108 k-points) to 15 s (bands at 320 k-points) on 16 vCPUs (AMD EPYC), summing to 55 s.", "BoltzTraP2, band interpolation and Boltzmann transport (8 atoms, 2 bands, 366 irreducible k-points): 14 s on 4 vCPUs (AMD EPYC).", "Together these used 18 vCPU-minutes."]}}